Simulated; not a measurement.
{"formula": "YNiGe3", "space_group": "Cmmm", "property": "sound speeds, the Debye temperature, and rough estimates of the thermal conductivity", "method": {"name": "Christoffel's equation for sound, starting from the crystal as relaxed in optB86b-vdW", "program": "VASP 6.6.1", "in_general": "The elastic constants, from strained cells in the ground state's own method, give the speeds and the Debye temperature. Cahill's model gives the conductivity of a glass, and Slack's formula a rough one for the crystal, with no scattering calculated and the anharmonicity guessed from Poisson's ratio. In our test on 51 measured crystals, with r²SCAN's elastic constants, Slack's was typically off by a factor of 2.6, either way. The ground state's own program gives the stresses. Our own scripts fit the elastic constants to them, and apply the published formulas."}, "values": {"longitudinal_sound_speed_of_a_polycrystal_in_km/s": null, "shear_sound_speed_of_a_polycrystal_in_km/s": null, "Debye_mean_of_the_sound_speeds_in_km/s": null, "highest_sound_speed_in_any_direction_in_km/s": null, "lowest_sound_speed_in_any_direction_in_km/s": null, "acoustic_impedance_of_a_polycrystal_in_MRayl": null, "Debye_temperature_from_the_elastic_constants_in_K": null, "least_lattice_thermal_conductivity_at_300_K_by_Cahill's_model_in_W/(m_K)": null, "lattice_thermal_conductivity_at_300_K_by_Slack's_formula_in_W/(m_K)": null}, "structure": {"cell": {"a": 4.081, "b": 21.551, "c": 4.069}, "sites": [["Y", "4i", 0, 0.1693, 0], ["Ni", "4j", 0, 0.3893, 0.5], ["Ge", "4i", 0, 0.4427, 0], ["Ge", "4j", 0, 0.0576, 0.5], ["Ge", "4j", 0, 0.2832, 0.5]], "relaxed_in": "optB86b-vdW", "starting_structure": "a calculated one from the Materials Project"}, "notes_on_the_results": {"notes": ["Sound, from the elastic constants by VASP's optB86b-vdW: not settled, since a strained cell's calculation failed."]}, "run_times": {"this_calculation": ["The learned potential PET-OMat, finite-difference Hessian to precondition DFT's relaxation, 2 runs (10 atoms): 12 s each on 4 vCPUs (AMD EPYC).", "VASP, optB86b-vdW relaxation in a fixed cell for the elastic constants (10 atoms, 14×14×14 k-mesh, 4 steps): 4.4 h on 16 vCPUs (AMD EPYC).", "VASP, optB86b-vdW relaxation in a fixed cell for the elastic constants, unfinished (10 atoms, 14×14×14 k-mesh): 6.0 h on 16 vCPUs (AMD EPYC).", "Together these used 167 vCPU-hours."]}}